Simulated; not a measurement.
{"subject": "Diffusion of one Nb adatom on bare α-quartz SiO₂(0001), closed by siloxane bridges", "series": ["Adatoms on bare α-quartz SiO₂(0001), closed by siloxane bridges, in which the adatom changes", "Nb adatoms on bare faces of compounds and semiconductors, in which the substrate changes"], "substrate": "The cell has H₁₄O₇₇Si₃₅ and one adatom, in 12.88 × 12.88 Å at 120°, and is 23.4 Å high. The slab was cut from the bulk crystal, with five planes of Si. Its lowest layers are held at the bulk's places, and their cut bonds are capped with OH. Its top was annealed with the learned potential PET-MAD-S 1.6, and r²SCAN+rVV10 then chose among several forms. Its lattice constants are r²SCAN+rVV10's. Its highest filled level lies at its back. The clean slab was relaxed in each semilocal method, also from one random shake, which found nothing lower by over 0.02 eV.", "method": {"r²SCAN+rVV10": "Plane-wave PAW in the DFT code, with a cutoff of 570 eV (the middle of a smooth one), 2 × 2 k-points centred on Γ, Gaussian smearing of 0.01 eV extrapolated to zero, and a dipole correction. Spin is collinear, with a free moment. Each site and saddle is converged to 0.03 eV/Å on DFT's own forces, and each saddle's DFT curvature along its path is negative or nearly zero, unless a doubt says otherwise. Forces had an SCF tolerance of 1e-6 eV an atom, which is looser than the default. Each energy had the default, and the program's search for lower electronic states.", "rev-vdW-DF2": "Converged in the same way in the same cell, with a cutoff of 510 eV. r²SCAN+rVV10's points didn't give its barriers, so it had a search of its own, from those paths.", "PBEsol": "Converged in the same way in the same cell, with a cutoff of 510 eV. r²SCAN+rVV10's points didn't give its barriers, so it had a search of its own, from those paths.", "HSE06+D3(BJ)": "Single points on r²SCAN+rVV10's structures, at 510 eV, with the search for lower electronic states. D3 has its published weights, under which its coefficients can jump along a path, so the barriers are HSE06's without it. Only each route's highest saddle was repeated.", "search": "The learned potential PET-MAD-S v1.6.0 and then PET-OMat-S v1.0.0, corrected to this case's 662 r²SCAN+rVV10 points, proposed the structures. From 18 unlike places it found 5 sites and traced 11 paths between sites. Exchange with the surface's atoms isn't covered. Every energy here is DFT's, but which sites a saddle joins, and the stability of each point in other directions, rest on that corrected potential. Further rounds let routes stop at minima beneath the surface that lie above the lowest site, but DFT converged no lower route, so the sites and routes are the earlier rounds'.", "left_out": "The energies have no zero-point or thermal part, and no spin–orbit coupling. The cell is neutral, and the surface has no defects but those named."}, "known_errors": ["Against 87 measured barriers on flat faces, mostly of metals, r²SCAN+rVV10's median error is 26% (0.08 eV), more often too high than too low, which misses our mark of 20%. Between cases that share an adatom or a substrate and differ by over 0.1 eV, it has the right order in 169 of 186 pairs, with a mean error of 47% of the mean difference. The measurements have errors too, and those of different laboratories sometimes differ severalfold. Only 9 of them aren't on metals (Ge(001), Si(001), TiO2(110), graphene), and there the median error is 31% (0.09 eV), or 26% in PBEsol.", "Against 26 measured adsorption energies of metal atoms, nearly all on metals, r²SCAN+rVV10's median error is 26% (0.53 eV; always guessing the measured median gives 15%), and it binds too strongly in 21. That misses our mark of 10%.", "A harder search from other starts, begun on another potential, was made for 19 random cases of this sort (4 slower ones, on the less symmetric faces above all, had not ended, and may do worse). It changed 1 of 18 barriers by over 0.03 eV (+0.12 eV), and 3 more had a value in only one of the searches. Rearranged structures are only met by chance, and it met one over 0.1 eV below the usual search's lowest in 4 of those cases. In one its lowest site was 0.1 eV (3%) lower.", "Thicker or wider slabs of this sort weren't tried with an adatom."], "meanings": "An adsorption energy is from the clean slab and the free atom, and is negative where the atom binds. A barrier for hopping is the highest saddle on the lowest route that was found from the adatom's lowest site to a copy of it, less that site's energy. A structure counts as rearranged, and not as a site, if an atom of the slab has left its place, or if the adatom lies over 2 Å below where it would touch the slab from above (by covalent radii).", "doubts": ["Some of these results are doubtful; see the notes after them."], "energies_eV": {"barrier for hopping, in the easiest direction": {"rev-vdW-DF2": 0.329}, "barrier for hopping, in any other direction": {"PBEsol": 0.393}, "adsorption energy": {"r²SCAN+rVV10": -0.535, "rev-vdW-DF2": -0.534, "PBEsol": -0.47, "HSE06+D3(BJ)": -0.594}}, "not_found": ["r²SCAN+rVV10 has no barrier for hopping in the easiest direction, as it didn't converge on a saddle at the top of the path.", "r²SCAN+rVV10 has no barrier for hopping in any other direction, as it didn't converge on a saddle at the top of the path.", "rev-vdW-DF2 has no barrier for hopping in any other direction, as it didn't converge on a saddle at the top of the path."], "agreement_between_methods": ["The barrier for hopping spans 0.038 eV among these 2 methods, or 11% of their mean size.", "The adsorption energy spans 0.124 eV among these 4 methods, or 23% of their mean size.", "They agree on the sign of each energy that more than one of them gives."], "rates_per_second": {"about": "At 25, 100, 250 and 400 °C, for crossing one copy of that saddle from the site that its barrier counts from, by transition-state theory with no tunnelling or recrossing. The prefactors haven't been checked against measurements, and an error of 0.1 eV in a barrier changes a rate 49-fold at 25 °C and 5.6-fold at 400 °C.", "hopping, in the easiest direction": {"prefactor": "6.2e12, 7.8e12, 1.1e13, 1.4e13 (assumed to be kT/h, so these rates may be tenfold off or more)", "rev-vdW-DF2": "1.7e7, 2.8e8, 7.4e9, 4.8e10", "PBEsol": "3.9e6, 8.6e7, 3.2e9, 2.5e10", "fastest_over_slowest": "4.4, 3.3, 2.3, 1.9"}, "hopping, in any other direction": {"prefactor": "6.2e12, 7.8e12, 1.1e13, 1.4e13 (assumed to be kT/h, so these rates may be tenfold off or more)", "PBEsol": "1.4e6, 3.8e7, 1.8e9, 1.6e10"}}, "sites_and_saddles_in_r²SCAN+rVV10": {"lowest site": {"nearest_neighbours_A": "1 O at 2.37, 1 Si at 3.39", "height_over_the_clean_slab's_outermost_atom_A": 2.35, "most_displaced_atom_of_the_slab": "Si, by 0.02 Å", "adatom's_Bader_charge_e": 0.1, "adatom's_Hirshfeld_moment_muB": 4.64, "cell's_moment_muB": 5.0, "highest_filled_and_lowest_empty_level_at_the_sampled_k_points_from_the_vacuum_eV": {"r²SCAN+rVV10": [-3.37, -2.57], "HSE06+D3(BJ)": [-3.88, -2.32]}, "atoms_around_the_adatom_A": "Nb 0.00 0.00 0.00; O 0.00 -0.36 -2.34; Si 1.48 -0.65 -2.97; Si -1.29 -1.13 -2.99; O -2.63 -0.47 -2.44; O 2.51 0.52 -2.59; O 1.98 -2.07 -2.44; O 1.06 2.72 -2.44; O -1.18 -2.68 -2.58; O -2.10 2.10 -2.58"}, "other site 1": {"energy_over_the_lowest_site_eV": 0.039, "nearest_neighbours_A": "1 O at 2.39, 1 Si at 3.40, 1 Si at 3.41", "height_over_the_clean_slab's_outermost_atom_A": 2.3, "most_displaced_atom_of_the_slab": "O, by 0.03 Å", "adatom's_Bader_charge_e": 0.1, "adatom's_Hirshfeld_moment_muB": 4.63, "cell's_moment_muB": 5.0, "highest_filled_and_lowest_empty_level_at_the_sampled_k_points_from_the_vacuum_eV": {"r²SCAN+rVV10": [-3.38, -2.59]}, "atoms_around_the_adatom_A": "Nb 0.00 0.00 0.00; O 0.33 0.31 -2.35; Si 1.69 -0.35 -2.93; Si -0.21 1.75 -2.92; O -1.66 2.02 -2.31; O 1.77 -1.90 -2.54; O -0.72 -2.76 -2.30; O 2.95 0.43 -2.30; O -2.84 -0.30 -2.54; O 0.84 2.89 -2.54"}}, "in_the_other_searches": {"rev-vdW-DF2": {"lowest site": {"nearest_neighbours_A": "1 O at 2.34", "size_of_the_adatom's_moment_muB": 4.59}, "saddle of the easiest hop": {"nearest_neighbours_A": "2 O at 2.88, 1 Si at 3.31, 1 O at 3.64, 1 O at 3.78, 1 Si at 3.85", "size_of_the_adatom's_moment_muB": 4.64}}, "PBEsol": {"lowest site": {"nearest_neighbours_A": "1 O at 2.28", "size_of_the_adatom's_moment_muB": 4.55}, "saddle of the easiest hop": {"nearest_neighbours_A": "2 O at 2.67, 1 Si at 3.08, 1 O at 3.51, 1 O at 3.59, 1 Si at 3.62", "size_of_the_adatom's_moment_muB": 4.55}}}, "clean_surface": {"band_edges_on_a_Γ_centred_3x3_mesh_from_the_vacuum_eV": {"r²SCAN+rVV10": [-8.75, -2.25], "HSE06+D3(BJ)": [-9.68, -1.99]}, "the_same_at_the_k_points_of_the_adatom's_runs,_which_can_miss_the_edges": {"r²SCAN+rVV10": [-8.75, -2.25], "HSE06+D3(BJ)": [-9.68, -1.99]}}, "free_atom": {"moment_muB": {"r²SCAN+rVV10": 5.0, "rev-vdW-DF2": 5.0, "PBEsol": 5.0, "HSE06+D3(BJ)": 5.0}, "has_fractional_occupations_in": ["rev-vdW-DF2", "PBEsol"]}, "notes_on_the_results": {"doubts": ["The search in rev-vdW-DF2 and PBEsol ended with a site or path that DFT hadn't converged and that might change a barrier.", "In rev-vdW-DF2 and PBEsol the routes are those of an earlier round of the search. The last round's corrected potential lost one of them, or put its site or top at a point that DFT hadn't converged, within 0.1 eV."]}, "run_times": ["r²SCAN+rVV10 relaxation of a clean slab (126 atoms): 133 s on 16 vCPUs (AMD EPYC).", "search for sites and paths on the learned potential PET-MAD-S v1.6.0 (127 atoms): 810 s on 16 vCPUs (Intel Xeon).", "r²SCAN+rVV10 single points that steer the search in the DFT code, 27 runs (127 atoms): 128 to 872 s each on 16 vCPUs (AMD EPYC, AMD EPYC 9755, Intel Xeon, Intel Xeon 6975P-C, Intel Xeon Platinum 8488C).", "search for sites and paths on the learned potential PET-OMat-S v1.0.0, corrected to the DFT points so far, 47 runs (127 atoms): 209 to 12,000 s each on 16 vCPUs (AMD EPYC, Intel Xeon).", "r²SCAN+rVV10 points that settle a minimum, and its search for lower states, in the DFT code, 3 runs (127 atoms): 636 to 1,279 s each on 16 vCPUs (AMD EPYC, Intel Xeon).", "r²SCAN+rVV10 points that settle a saddle, and its search for lower states, in the DFT code, 15 runs (127 atoms): 554 to 15,547 s each on 16 vCPUs (AMD EPYC, AMD EPYC 9755, Intel Xeon).", "r²SCAN+rVV10 points that settle a minimum, and its search for lower states, in the DFT code, 16 runs (127 atoms): 39 to 150 s each on one H100.", "r²SCAN+rVV10 points that settle a saddle, and its search for lower states, in the DFT code, 33 runs (127 atoms): 38 to 827 s each on one H100.", "r²SCAN+rVV10 single points that steer the search in the DFT code, 19 runs (127 atoms): 14 to 40 s each on one H100.", "r²SCAN+rVV10 single point of a clean slab, with the search for lower states, in the DFT code (126 atoms): 94 s on 16 vCPUs (AMD EPYC).", "r²SCAN+rVV10 states of a free atom in the DFT code (1 atoms): 95 s on 8 vCPUs (AMD EPYC).", "r²SCAN+rVV10 single point of a clean slab, for its band edges, in the DFT code (126 atoms): 9 s on one H200.", "rev-vdW-DF2 relaxation of a clean slab, 2 runs (126 atoms): 51 to 111 s each on 16 vCPUs (AMD EPYC).", "rev-vdW-DF2 single point of a clean slab, with the search for lower states, in the DFT code (126 atoms): 117 s on 16 vCPUs (AMD EPYC).", "rev-vdW-DF2 states of a free atom in the DFT code (1 atoms): 48 s on 8 vCPUs (AMD EPYC).", "rev-vdW-DF2 points that settle a minimum, and its search for lower states, in the DFT code, 5 runs (127 atoms): 44 to 106 s each on one H100.", "rev-vdW-DF2 single points that steer the search in the DFT code, 22 runs (127 atoms): 12 to 32 s each on one H100.", "rev-vdW-DF2 points that settle a saddle, and its search for lower states, in the DFT code, 16 runs (127 atoms): 64 to 531 s each on one H100.", "PBEsol relaxation of a clean slab, 2 runs (126 atoms): 35 to 86 s each on 16 vCPUs (AMD EPYC).", "PBEsol single point of a clean slab, with the search for lower states, in the DFT code (126 atoms): 106 s on 16 vCPUs (AMD EPYC).", "PBEsol states of a free atom in the DFT code (1 atoms): 17 s on 8 vCPUs (AMD EPYC).", "PBEsol points that settle a minimum, and its search for lower states, in the DFT code, 6 runs (127 atoms): 53 to 109 s each on one H100.", "PBEsol single points that steer the search in the DFT code, 24 runs (127 atoms): 12 to 51 s each on one H100.", "PBEsol points that settle a saddle, and its search for lower states, in the DFT code, 20 runs (127 atoms): 43 to 305 s each on one H100.", "HSE06+D3(BJ) single point of a clean slab, with the search for lower states, in the DFT code (126 atoms): 33 s on one H200.", "HSE06+D3(BJ) states of a free atom in the DFT code (1 atoms): 251 s on 8 vCPUs (AMD EPYC).", "HSE06+D3(BJ) single point of a clean slab, for its band edges, in the DFT code (126 atoms): 13 s on one H100.", "HSE06+D3(BJ) single points, with the search for lower states, in the DFT code (127 atoms): 53 s on one H100."]}